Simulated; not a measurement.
{"formula": "CsKAgP", "space_group": "P2_1/m", "property": "Bader charges", "method": {"name": "r²SCAN+rVV10, with Bader's analysis of the density", "program": "our DFT code", "known_error": "In our tests on over 100 crystals, our DFT code's and VASP's mean charges of an element differed by 0.01 e in the median, and by about 0.3 e at most, in perchlorates, where our DFT code's match a calculation with all the electrons."}, "notes": ["A Bader charge is not an oxidation state: in a salt it's usually smaller, and in an alloy it also counts how the atoms share the space.", "Our own script averages the atoms' charges, and gives any maximum of the density on a bond between two like atoms of a non-metal or metalloid to those atoms.", "The remaining notes are on the crystal's structure and ground state.", "The gap in r²SCAN+rVV10 is typically 20 to 30% too narrow, by our tests."], "structure": {"cell": {"a": 6.231, "b": 5.99, "c": 6.854, "beta": 106.67}, "sites": [["Cs", "2e", 0.4443, 0.25, 0.8154], ["K", "2e", 0.7995, 0.25, 0.4966], ["Ag", "2a", 0, 0, 0], ["P", "2e", 0.2126, 0.25, 0.2679]], "relaxed_in": "r²SCAN+rVV10", "starting_structure": "a calculated one from the Open Quantum Materials Database"}, "values": {"mean_charges_e": {"Cs": 0.68, "K": 0.76, "Ag": -0.18, "P": -1.26}, "mean_basin_volumes_Å3": {"Cs": 36.4, "K": 22.3, "Ag": 26.9, "P": 36.9}}, "ground_state": {"method": "r²SCAN+rVV10", "program": "our DFT code", "energy_above_hull_meV_per_atom": 9, "magnetic_order": "none"}, "run_times": {"this_property": ["Our DFT code, r²SCAN+rVV10 single point with Bader charges (8 atoms, 160 k-points): 51 s on 4 vCPUs (Intel Xeon)."]}}